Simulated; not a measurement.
{"formula": "Sr2ZnSi", "space_group": "Amm2", "property": "relaxed structure and formation energy", "method": {"name": "r²SCAN", "program": "dft", "known_error": "On alloys and other crystals with few anions or none in our tests, it missed measured formation enthalpies by 0.05 eV per atom and volumes by 1.5% on average. Its competing phases and elements may have used any of our builds. Put on one zero, their energies agreed within 0.13 meV per atom in nine of ten, but about one magnetic run in fifty ended in another state."}, "notes": ["A learned potential took the relaxation's first steps, and DFT finished it. No distortion of lower symmetry was looked for, except any that an order of spins or orbitals brings, so the crystal may be unstable against one.", "The hull is built from a list of measured and predicted phases of these elements, in the same method. Most of those were relaxed by a learned potential and then loosely by DFT, which in a few left the potential's cell as it was.", "The states at the Fermi level are averaged over about 0.1 eV.", "A label such as Sr1 counts that element's sites, in the structure's order.", "The formation energy is relative to fcc Sr (ferromagnetic in r²SCAN, unlike the real metal; the moments lower that metal by about 8 meV per Sr atom), hcp Zn and diamond Si."], "caution": "Some of these results are doubtful; see the notes after them.", "structure": {"cell": {"a": 4.333, "b": 4.674, "c": 11.742}, "sites": [["Sr", "2a", 0, 0, 0], ["Sr", "2b", 0.5, 0, 0.2812], ["Zn", "2a", 0, 0, 0.6894], ["Si", "2b", 0.5, 0, 0.5775]], "relaxed_in": "r²SCAN", "before_relaxation": {"source": "a calculated one from the Alexandria database", "space_group": "Amm2", "cell": {"a": 4.362, "b": 4.677, "c": 11.759}, "sites": [["Sr", "2a", 0, 0, 0], ["Sr", "2b", 0.5, 0, 0.2828], ["Zn", "2a", 0, 0, 0.6917], ["Si", "2b", 0.5, 0, 0.5778]]}}, "values": {"formation_energy_eV_per_atom": -0.376, "energy_above_hull_meV_per_atom": 46, "cohesive_energy_eV_per_atom": 2.81, "band_gap_eV": 0.0, "states_at_fermi_level_per_eV_per_atom": 0.37, "unenhanced_sommerfeld_coefficient_mJ_per_K2_per_mol_of_atoms": 0.87, "density_g_per_cm3": 3.75, "volume_Å3_per_atom": 29.72, "magnetic_order": "ferromagnetic", "kind_of_order_is_decided_in_this_method": false, "net_moment_μB_per_formula_unit": 0.23, "dimensions_of_bonding": 3, "is_polar": true, "nearest_neighbours_Å": {"Zn–Si": 2.53, "Sr–Zn": 3.23, "Sr–Si": 3.31}, "neighbours": {"Sr1": "3 Zn (2 at 3.23 and 1 at 3.65 Å), 4 Si at 3.31 Å and 6 Sr (2 at 3.95 and 4 at 4.09 Å)", "Sr2": "3 Si (2 at 3.34 and 1 at 3.48 Å), 4 Zn at 3.36 Å and 6 Sr (2 at 3.95 and 4 at 4.09 Å)", "Zn": "2 Si at 2.53 Å (118° apart) and 7 Sr (2 at 3.23, 4 at 3.36 and 1 at 3.65 Å)", "Si": "2 Zn at 2.53 Å (118° apart) and 7 Sr (4 at 3.31, 2 at 3.34 and 1 at 3.48 Å)"}, "lowest_mixture_of_other_formulas": [{"formula": "Sr2Si", "space_group": "Pnma", "share_of_atoms": 0.5, "formation_energy_eV_per_atom": -0.463, "structure_is_from": "the Materials Project"}, {"formula": "SrZn2", "space_group": "Imma", "share_of_atoms": 0.25, "formation_energy_eV_per_atom": -0.246, "structure_is_from": "the Materials Project"}, {"formula": "SrZnSi", "space_group": "P6_3/mmc", "share_of_atoms": 0.25, "formation_energy_eV_per_atom": -0.519, "structure_is_from": "the Materials Project"}], "energy_above_that_mixture_meV_per_atom": 46}, "notes_on_the_results": {"notes": ["Another structure of this formula, one from Alexandria in space group P2_1/m, lies 17 meV per atom below the crystal. That structure has a formation energy of −0.393 eV per atom and 29.5 Å³ per atom, and is listed with 8 atoms in its primitive cell. On its own mesh of k-points, that structure's gap is zero in r²SCAN.", "The magnetic order is undecided, since no order with opposed spins was tried. DFT often gives a metal weak moments that the real one lacks, so this one's may not be real."]}, "run_times": {"relaxation_and_ground_state": ["The learned potential PET-MAD, first guess at the structure, which DFT may not use (4 atoms): 11 s on 4 vCPUs (AMD EPYC).", "r²SCAN single point, 4 runs (4 atoms): from 10 s (256 k-points, light settings) to 13 s (256 k-points, spin-polarised, light settings) on 4 vCPUs (Intel Xeon), summing to 49 s.", "r²SCAN relaxation, 3 runs (4 atoms): from 14 s (336 k-points, spin-polarised, 5 steps) to 66 s (1,760 k-points, spin-polarised, 5 steps) on 16 vCPUs (Intel Xeon), summing to 2.1 min.", "r²SCAN single point with band energies (4 atoms, 1,760 k-points, bands at 304 k-points, spin-polarised): 65 s on 16 vCPUs (Intel Xeon).", "Together these used 54 vCPU-minutes."]}}